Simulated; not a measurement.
{"formula": "WMn2Pt9", "space_group": "P4/mmm", "property": "orbital make-up of the electronic states", "method": {"name": "r²SCAN, with Löwdin's projections of the states", "program": "our DFT code", "known_error": "In our tests on 61 crystals, our DFT code and VASP agreed within 0.05 eV on a centre and 1 point on a share nine times in ten, but another choice of orbitals often changes a share by 10 to 60% of itself, and typically moves a centre by 0.1 eV, or by 0.3 for an early metal's d and 0.7 for a metal's p."}, "notes": ["Our DFT code projects the states on free atoms' orbitals, made orthogonal by Löwdin's method, and our own script averages over energy, so counts and shares are approximate.", "A shell's centre is the mean energy of the middle 80% of its filled states, over all its element's atoms, and its marks are the means around their 10% and 90% points. Its count includes its share of the bonds, so a formally empty shell has one too.", "Energies are from the Fermi level, and states are counted down to −12 eV, or −17 for W 5d. A shell may have gaps between its marks, so its centre is a mean and needn't be a level. Weight in a distant band can pull a mark far out, and the centre too.", "Densities of states are of both spins, and are converged to about 5%, except beside narrow peaks and in dips. Those at the Fermi level are averaged over about 0.1 eV, so beside a steep edge they take in its tail.", "The rest of the states lies in shells that aren't named, such as most elements' outer s, or in no orbital, as between the atoms. Most metals' empty p shells aren't projected on, so their neighbours' counts and shares take in part of that weight.", "These states are calculated without spin–orbit coupling, which would split Pt 5d and W 5d.", "The remaining notes are on the crystal's structure and ground state.", "r²SCAN can give a metal moments that are too large, or that the real one lacks, and can choose the wrong order."], "caution": "The crystal's structure or ground state is in some doubt; see the notes after the results.", "structure": {"cell": {"a": 3.925, "c": 11.781}, "sites": [["W", "1a", 0, 0, 0], ["Mn", "2g", 0, 0, 0.3384], ["Pt", "1c", 0.5, 0.5, 0], ["Pt", "2e", 0, 0.5, 0.5], ["Pt", "2h", 0.5, 0.5, 0.332], ["Pt", "4i", 0, 0.5, 0.1628]], "relaxed_in": "r²SCAN", "starting_structure": "a calculated one from the Alexandria database"}, "values": {"filled_shells": {"W 5d": {"electrons_per_atom": 4.8, "centre_eV": -4.11, "lower_mark_eV": -7.0, "upper_mark_eV": -0.8}, "Mn 3d": {"electrons_per_atom": 5.4, "centre_eV": -2.96, "lower_mark_eV": -5.2, "upper_mark_eV": -1.1}, "Pt 5d": {"electrons_per_atom": 9.0, "centre_eV": -3.7, "lower_mark_eV": -6.3, "upper_mark_eV": -1.1}}, "states_at_the_fermi_level_per_eV_per_atom": 0.54, "mean_states_per_eV_per_atom_in_ranges_from_the_fermi_level": {"−1.5 to 0 eV": 0.89, "−0.3 to 0 eV": 0.74, "0 to 0.3 eV": 0.54, "0 to 1.5 eV": 0.6}, "shares_at_the_fermi_level_percent": {"Pt 5d": 80, "W 5d": 10, "Mn 3d": 3, "the rest": 7}, "states_at_the_fermi_level_per_eV_per_atom_of_its_element": {"W 5d": 0.63, "Mn 3d": 0.09, "Pt 5d": 0.57}}, "ground_state": {"method": "r²SCAN", "program": "our DFT code", "energy_above_hull_meV_per_atom": 6, "magnetic_order": "antiferromagnetic", "kind_of_order_is_decided_in_this_method": false}, "notes_on_the_results": {"notes": ["Within 1.5 eV of the Fermi level the density of states, per eV and atom and averaged over about 0.1 eV, is highest (1.09) at −1.05 eV. Within 1.5 eV of the Fermi level it is lowest (0.41) at +0.70 eV.", "The remaining notes are on the crystal's structure and ground state.", "The magnetic order is undecided, since the lowest states are too close to rank with confidence."]}, "run_times": {"this_property": ["Our DFT code, r²SCAN single point with density of states (24 atoms, 243 k-points, 867-point k-mesh for the density of states, spin-polarised): 77 s on 16 vCPUs (AMD EPYC)."]}}